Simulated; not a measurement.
{"conductor": "Hf (hcp)", "boundary": "(32-51) twin boundary", "disorientation_deg": 19, "series": ["The resistance of grain boundaries in Hf (hcp): twins by 180° about the boundary's normal", "The resistance of the (32-51) twin boundary in hcp conductors"], "method": "Landauer transmission at zero bias between two semi-infinite perfect crystals, from plane-wave PAW DFT in our DFT code, in r²SCAN, PBEsol, LAK (the meta-GGA of Lebeda, Aschebrock and Kümmel) and PBEsol+SOC (with spin–orbit coupling), all on one structure. The junction's potential comes from a slab of 178 atoms, with about 15 Å or more of each crystal, k-points that span 38 Å or more, a Gaussian smearing of 0.1 eV and no search for lower electronic states. Each crystal's potential comes from a bulk run of its own. The plane waves fade out smoothly around 330 eV in r²SCAN, 300 eV in PBEsol, 570 eV in LAK and 300 eV in PBEsol+SOC. The conductance per area, G, is averaged over the electrons' energies at 300 K, with the atoms at rest, and is summed over 448 inequivalent k-points in r²SCAN, which the program refined. With G₁ and G₂ the perfect crystals' ballistic conductances, the specific resistance is 1/G − (1/G₁ + 1/G₂)/2, a formula that takes the arriving electrons' directions to be randomised. 1 fΩ m² is 10⁻¹⁵ Ω m². In r²SCAN, PBEsol, LAK and PBEsol+SOC we left out the program's second self-consistent run, at 300 K and on refined k-points.", "structure_found_by": "The clean boundary is flat, ordered and at 0 K. 7,486 trials on interatomic potentials, ranked by the learned potential PET-MAD, proposed its forms. r²SCAN relaxed the best in a periodic bicrystal, whose boundaries are about 13 Å apart, and this is the lowest that ended soundly, or the simplest that ties with it. It was then set between two perfect crystals at r²SCAN's lattice, which were held at the offset of that bicrystal's grains, and r²SCAN relaxed the 26 Å between them again, in a slab with about 7 Å or more of each.", "tests": "On 15 ordered grain boundaries in 11 conductors, 25 Å of each crystal in the slab changed the resistance by at most 0.5%. Relaxing a region about 10 Å thicker around each of those boundaries changed its resistance by at most 2%. As a second code, SIESTA with TBtrans repeated 200 of our smaller ordered boundaries in PBEsol, on the same structures and by the same formula. Of those, 95 had a guest, and 183 were drawn at random. It gave no result on 2 more. Our DFT code's whole resistance differed from SIESTA's by a median 1.3%, and by at most 20%.", "lab_check": "This method missed its lab check. As a share of what measured polycrystals show for each boundary crossed, which is itself uncertain by up to twofold, the median resistance of clean coincidence boundaries was about 90% in Al, 20% in Cu and 20% in Ni. Against less certain measurements it was about 50% in Au and 80% in Mo. Aluminium's coherent twin resisted 9 times as much as in its one measurement, in each of two programs. Earlier studies by this method missed too, as real boundaries in bulk metals resisted more than the calculated ones.", "results": {"r²SCAN": {"specific_resistance_fOhm_m2": 1.98, "conductance_per_fOhm_m2": 0.2559, "perfect_crystal's_ballistic_conductance_per_fOhm_m2": 0.517, "percent_of_channels_reflected": 50.5, "program's_estimate_of_the_k_sum's_error_in_the_conductance_percent": 0.7}, "PBEsol": {"specific_resistance_fOhm_m2": 1.93, "conductance_per_fOhm_m2": 0.2612, "perfect_crystal's_ballistic_conductance_per_fOhm_m2": 0.528, "percent_of_channels_reflected": 50.5, "program's_estimate_of_the_k_sum's_error_in_the_conductance_percent": 0.7}, "LAK": {"specific_resistance_fOhm_m2": 2.09, "conductance_per_fOhm_m2": 0.247, "perfect_crystal's_ballistic_conductance_per_fOhm_m2": 0.51, "percent_of_channels_reflected": 51.6, "program's_estimate_of_the_k_sum's_error_in_the_conductance_percent": 0.8}, "PBEsol+SOC": {"specific_resistance_fOhm_m2": 2.03, "conductance_per_fOhm_m2": 0.25, "perfect_crystal's_ballistic_conductance_per_fOhm_m2": 0.508, "percent_of_channels_reflected": 50.8, "program's_estimate_of_the_k_sum's_error_in_the_conductance_percent": 0.7}}, "range_across_methods_as_percent_of_their_mean": 7.7, "resistivity_that_one_such_boundary_across_a_line_every_10_nm_would_add_uOhm_cm": {"r²SCAN": 19.8, "PBEsol": 19.3, "LAK": 20.9, "PBEsol+SOC": 20.3}, "copper_calculated_likewise": {"boundary": "Σ5 (210)[001] symmetric tilt boundary", "specific_resistance_fOhm_m2": {"r²SCAN": 0.142, "PBEsol": 0.14, "LAK": 0.146}, "this_boundary's_over_that": {"r²SCAN": 14, "PBEsol": 14, "LAK": 14}}, "the_boundary": {"about": "In r²SCAN, for the clean boundary in the periodic bicrystal. A bond joins atoms within 3.84 Å. An atom is disturbed if its neighbours lie, as a root mean square, over a tenth of the shortest bond from their places in either grain.", "lattice_constants_A": [3.198, 3.198, 5.047], "energy_J_m2": 0.893, "excess_volume_A3_per_A2": 0.13, "repeat's_area_A2": 70.9, "the_boundary's_plane_is": "a mirror", "disturbed_atoms_per_nm2": 25.4, "net_bonds_missing_per_nm2": 5.6, "shortest_distances_A": {"bicrystal": {"Hf–Hf": 2.8}, "bulk": {"Hf–Hf": 3.13}}}, "its_electrons": {"method": "r²SCAN", "percent_reflected_at_0.15_eV_below_the_Fermi_level_at_it_and_0.15_eV_above": [52, 50, 54]}, "structure": {"repeat_in_the_plane_A": [[7.4939, 0.0, 0.0], [-2.7448, 9.4629, 0.0]], "lower_crystal": {"fills_the_heights_below_A": -0.252, "vectors_A": [[7.4939, 0.0, 0.0], [-2.7448, 9.4629, 0.0], [4.0955, -3.677, 0.6305]], "atoms_A": [["Hf", -1.532, -0.306, 6.421], ["Hf", 1.532, 0.306, 6.316]]}, "atoms_between_A": [["Hf", -1.211, 8.686, 0.005], ["Hf", 3.215, 8.074, 0.11], ["Hf", 2.881, 5.008, 0.642], ["Hf", -0.187, 4.396, 0.746], ["Hf", 6.982, 1.333, 1.273], ["Hf", 3.914, 0.72, 1.377], ["Hf", 0.838, 7.115, 1.902], ["Hf", 5.261, 6.509, 2.002], ["Hf", 4.925, 3.439, 2.544], ["Hf", 1.863, 2.826, 2.649], ["Hf", -1.209, 9.231, 3.166], ["Hf", 3.219, 8.617, 3.266], ["Hf", 2.883, 5.541, 3.803], ["Hf", -0.191, 4.934, 3.895], ["Hf", -0.517, 1.885, 4.436], ["Hf", 3.918, 1.255, 4.546], ["Hf", 0.845, 7.654, 5.042], ["Hf", 5.26, 7.043, 5.139], ["Hf", 4.923, 3.964, 5.716], ["Hf", 1.865, 3.361, 5.802], ["Hf", 1.552, 0.327, 6.303], ["Hf", 3.238, 9.174, 6.41], ["Hf", 2.874, 6.069, 6.949], ["Hf", -0.193, 5.466, 6.999], ["Hf", -0.518, 2.429, 7.639], ["Hf", 3.925, 1.78, 7.757], ["Hf", 0.869, 8.191, 8.126], ["Hf", 5.265, 7.592, 8.23], ["Hf", 4.937, 4.499, 8.868], ["Hf", 1.887, 3.84, 8.958], ["Hf", 1.507, 0.873, 9.499], ["Hf", 5.976, 0.247, 9.631], ["Hf", -0.186, 6.018, 9.994], ["Hf", 2.906, 6.361, 10.117], ["Hf", -0.459, 3.026, 10.947], ["Hf", 3.885, 2.482, 11.029], ["Hf", 0.808, 8.832, 11.166], ["Hf", -2.179, 7.99, 11.209], ["Hf", 0.042, 6.498, 12.736], ["Hf", 2.894, 7.326, 12.736], ["Hf", 5.932, 0.83, 12.736], ["Hf", 1.52, 1.176, 12.736], ["Hf", 5.027, 4.958, 12.736], ["Hf", 1.949, 4.296, 12.736], ["Hf", -2.179, 7.99, 14.264], ["Hf", 0.808, 8.832, 14.307], ["Hf", 3.885, 2.482, 14.444], ["Hf", -0.459, 3.026, 14.526], ["Hf", 2.906, 6.361, 15.356], ["Hf", -0.186, 6.018, 15.479], ["Hf", 5.976, 0.247, 15.842], ["Hf", 1.507, 0.873, 15.974], ["Hf", 1.887, 3.84, 16.515], ["Hf", 4.937, 4.499, 16.605], ["Hf", 5.265, 7.592, 17.243], ["Hf", 0.869, 8.191, 17.347], ["Hf", 3.925, 1.78, 17.716], ["Hf", -0.518, 2.429, 17.834], ["Hf", -0.193, 5.466, 18.474], ["Hf", 2.874, 6.069, 18.524], ["Hf", 3.238, 9.174, 19.063], ["Hf", 1.552, 0.327, 19.17], ["Hf", 1.865, 3.361, 19.671], ["Hf", 4.923, 3.964, 19.757], ["Hf", 5.26, 7.043, 20.334], ["Hf", 0.845, 7.654, 20.431], ["Hf", 3.918, 1.255, 20.927], ["Hf", -0.517, 1.885, 21.037], ["Hf", -0.191, 4.934, 21.578], ["Hf", 2.883, 5.541, 21.67], ["Hf", 3.219, 8.617, 22.207], ["Hf", -1.209, 9.231, 22.307], ["Hf", 1.863, 2.826, 22.824], ["Hf", 4.925, 3.439, 22.929], ["Hf", 5.261, 6.509, 23.471], ["Hf", 0.838, 7.115, 23.571], ["Hf", 3.914, 0.72, 24.096], ["Hf", 6.982, 1.333, 24.2], ["Hf", -0.187, 4.396, 24.727], ["Hf", 2.881, 5.008, 24.831], ["Hf", 3.215, 8.074, 25.363], ["Hf", -1.211, 8.686, 25.468]], "upper_crystal": {"fills_the_heights_above_A": 25.725, "vectors_A": [[-7.4939, 0.0, 0.0], [2.7448, -9.4629, 0.0], [-4.0955, 3.677, 0.6305]], "atoms_A": [["Hf", 6.281, 9.769, 19.157], ["Hf", 3.217, 9.156, 19.052]]}}, "run_times": ["r²SCAN relaxation between two leads, in our DFT code (126 atoms): 373 s on 32 vCPUs (Intel Xeon).", "r²SCAN transmission in our DFT code (178 atoms): 6,052 s on 32 vCPUs (Intel Xeon).", "PBEsol transmission in our DFT code (178 atoms): 7,194 s on 32 vCPUs (Intel Xeon).", "LAK transmission in our DFT code (178 atoms): 9,562 s on 32 vCPUs (AMD EPYC).", "PBEsol+SOC transmission in our DFT code (178 atoms): 2,938 s on one H100."]}